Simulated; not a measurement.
{"property": "formation energy and charge levels of a defect in a 2D semiconductor or insulator", "host": "monolayer SnS₂ (1T)", "formula": "SnS2", "defect": "Pt on a site of S", "symbol": "Pt_S", "series": ["Atoms on a site of S, in monolayer SnS₂, with what is put in changing", "Monolayers with Pt on the site of an anion, with the host changing"], "method": "Plane-wave PAW DFT in our DFT code, on a free-standing monolayer that repeats only in its plane, with no symmetry and no vibrations. r²SCAN+rVV10 made 70 rough relaxations in a cell of 36 sites at one k-point, from different sites, remade bonds, random moves and net spins, and from the lowest neutral shapes among 120 relaxations in the learned potential PET-MAD and in another. r²SCAN+rVV10 relaxed the lowest few at each charge in the main cell of 108 sites at Γ, and HSE06, which has no dispersion here, relaxed the lowest few of those, and each charge's shape at the next. r²SCAN+rVV10 also tried HSE06's lowest. rev-vdW-DF2 relaxed only r²SCAN+rVV10's lowest, or failing that HSE06's. Each of these three functionals has its own lattice, which is held. Forces were brought under 0.025 eV/Å. The charges from −2 to +2 were tried. The screened hybrid is a single point on HSE06's structure. It is r²SCAN with a share of exact exchange that follows the sheet's calculated screening, from 13% at short range to 100% at long range. Spin–orbit coupling is only in the values that name it, which are single points with any moment along the normal. Each listed charge's lowest state in the main cell was tested by our DFT code's search for lower electronic states. A charged cell is corrected to a lone defect by our own form of the dielectric-slab correction (after Komsa and others, Phys. Rev. X 4, 031044), with r²SCAN+rVV10's static polarisabilities and the far atoms' potentials.", "lab_check_and_known_error": "This kind missed its lab check for levels, sites and ionisation energies, and passed it for the type of doping. The levels were measured by tunnelling in Mo and W dichalcogenides on substrates, while these sheets are free, and are themselves uncertain by 0.1 to 0.35 eV. With spin–orbit shifts added, HSE06's one-electron levels missed 21 measured depths by 0.30 eV on average (14% of the gap, against a mark of 10%), mostly by being shallower, and ordered 87% of clearly different pairs rightly. Its charge transition levels missed 12 by 0.29 eV (15%), the screened hybrid's by 0.27 (14%), and both ordered only 55% rightly. HSE06 had the measured type of doping in 24 of 26 cases, and the site, shape or spin in 10 of 14, some of them measured on thicker crystals, and two hosts' ionisation energies missed by 3% on average. Before doubtful measurements were set aside those were 25 of 29, 10 of 15 and, for three hosts, 6%. No formation energy was checked against a measurement. In r²SCAN+rVV10, and mostly in Mo and W dichalcogenides, a cell about twice as large moved formation energies and levels by 0.02 eV on average (under 1% of the mean energy or gap), though a shallow carrier's can move by 0.2. In that functional VASP repeated 49 formation energies to 0.02 eV on average (0.7% of their mean size), and 99 levels to under 0.01 eV (0.3% of the gap). In 59 cases from across this kind, a search with three times the starts found an HSE06 state that was over 0.1 eV lower (4% of a typical gap) at 10 of 195 charges, by up to 0.85 eV, though at none in a Mo or W dichalcogenide.", "definitions": "A defect counts as named while its guests stay near their sites and no other atom leaves its own by most of a bond. Other defects of the same atoms, such as swaps, weren't searched in full. Charge transition levels are thermodynamic, between the lowest shapes and spins found at each charge, and include the weakly screened energy of charging a sheet in vacuum. Of the band gaps, only the screened hybrid's and G₀W₀'s have that energy too, so a level just beyond another method's edge (a negative depth) can be inside a free sheet's gap. The screened hybrid's depths can be a few tenths of an eV too large, as its gap is mostly wider than G₀W₀'s and lacks spin–orbit coupling. A substrate or a dielectric would narrow the gap, and make donors and acceptors shallower. A carrier spreads over the cell if its mean weight on the outer half of the atoms is over 60% of that on all. A charge that is only such a carrier isn't counted, and a method that doesn't hold a charge has no value for its levels. A defect that is positive at mid-gap acts as a donor, and one that is negative as an acceptor, while a neutral one may still be a deep trap. There two charges are given where a level lies within 0.1 eV, and a neutral defect's spread carrier counts as given up. The screening length is 2π times the in-plane polarisability. One-electron levels are Kohn–Sham eigenvalues above that method's valence band, aligned by the far atoms with no charge correction. They're among the ten bands on either side of the last filled one, less those that spread over the cell. Without spin or spin–orbit coupling each holds two electrons. HSE06's solid reservoirs have r²SCAN+rVV10's cells, which are scaled to its own minimum unless they hold layers, chains or molecules. In a limit that is rich in one of the host's elements, the monolayer sets the other's, and no further compound is considered. A method in which the monolayer is unstable against its elements has no such limits. Heights count from the bent sheet, and nearest atoms are in Å from the defect's middle, with z along the normal. Moments are Hirshfeld's. A small v is a vacancy.", "notes": ["HSE06 suits metals poorly, so its formation energies that rest on metallic Pt are less sure, though the levels don't rest on that. In HSE06, r²SCAN+rVV10 and rev-vdW-DF2 that metal has a cohesion of about 4.9, 6.1 and 5.9 eV an atom.", "Pt_S(+1) is counted, in r²SCAN+rVV10 and the runs that start from it, with another shape. There: One Sn lies 1.30 Å along the normal and 0.12 Å sideways from a site of Sn, with 3 S at 2.39 and 2.42 (×2) Å and 1 Pt at 2.53 Å. From it, that site's other neighbours are 2 S at 3.27 and 3.34 Å. One Pt lies 0.39 Å inwards and 1.20 Å sideways from a site of S, with 2 S at 2.39 and 2.45 Å and 3 Sn at 2.53, 2.75 and 3.15 Å. Those two sites are 2.57 Å apart. The sheet bends by 0.3 Å across the cell.", "At the charge -2, r²SCAN+rVV10 didn't hold a further electron at the defect.", "The charge +3 wasn't tried, and may be stable too.", "In the screened hybrid the charge -1 is stable over less than 0.15 eV, which is within the method's error."], "host_values": {"lattice_constants_Å": {"HSE06": [3.66], "r²SCAN+rVV10": [3.655], "rev-vdW-DF2": [3.683]}, "bonds_in_HSE06_Å": {"Sn–S": [2.56]}, "band_gap_eV": {"HSE06": 2.52, "screened hybrid": 3.58, "r²SCAN+rVV10": 1.95, "rev-vdW-DF2": 1.48, "r²SCAN+rVV10 with spin–orbit coupling": 1.96, "G₀W₀ from r²SCAN, on HSE06's structure": 3.38}, "valence_band_from_the_vacuum_eV": {"HSE06": -7.44, "screened hybrid": -8.03, "r²SCAN+rVV10": -7.11, "rev-vdW-DF2": -6.95, "r²SCAN+rVV10 with spin–orbit coupling": -7.11}, "static_screening_length_in_r²SCAN+rVV10_Å": 46.2, "carriers_trapped_by_the_perfect_sheet": {"about": "In the same cells and methods, the sheet with no defect was searched for a pair of holes or of electrons that traps itself, from joined atoms and broken bonds, and in HSE06 for a single carrier, from a few distortions. A positive depth means that they are lower trapped than in the band, and a negative one that the state is metastable. No barrier to trapping was calculated, and none of this was checked against a measurement.", "states": [{"carriers": "two holes", "structure_in_HSE06": "Of the host's atoms, these have drawn together: S–S from 3.66 to 2.11 Å. Of the host's atoms, these have drawn apart: S–Sn from 2.56 to 3.73 Å and S–Sn from 2.56 to 3.74 Å. The sheet bends by 0.2 Å across the cell.", "transition": "(+2/0)", "above_the_valence_band_eV": {"HSE06": 0.08, "screened hybrid": 0.51, "r²SCAN+rVV10": -0.37}}]}, "formation_energy_eV_per_formula_unit": {"HSE06": -1.36, "r²SCAN+rVV10": -1.38, "rev-vdW-DF2": -1.11}}, "formation_energy_when_neutral_eV": {"from fcc Pt and α-S": {"HSE06": 1.56, "r²SCAN+rVV10": 1.93, "rev-vdW-DF2": 1.68}, "on the two limits": "They are lower bounds, since a guest's own compounds with the host's elements may form first, which can raise them by several eV.", "Sn-rich, with Pt from fcc Pt": {"HSE06": 0.88, "r²SCAN+rVV10": 1.24, "rev-vdW-DF2": 1.12}, "S-rich, with Pt from fcc Pt": {"HSE06": 1.56, "r²SCAN+rVV10": 1.93, "rev-vdW-DF2": 1.68}}, "charge_with_the_Fermi_level_at_mid_gap": {"HSE06": "0", "screened hybrid": "0", "r²SCAN+rVV10": "0", "rev-vdW-DF2": "0"}, "charges_stable_within_the_gap": {"HSE06": [2, 0], "screened hybrid": [2, 0, -1]}, "charge_transition_levels": [{"transition": "(+2/+1)", "from_the_vacuum_eV": {"HSE06": -6.41, "screened hybrid": -6.57, "r²SCAN+rVV10": -6.57, "rev-vdW-DF2": -6.48, "r²SCAN+rVV10 with spin–orbit coupling": -6.55}, "above_the_valence_band_eV": {"HSE06": 1.04, "screened hybrid": 1.45, "r²SCAN+rVV10": 0.54, "rev-vdW-DF2": 0.46, "r²SCAN+rVV10 with spin–orbit coupling": 0.56}, "below_the_conduction_band_eV": {"HSE06": 1.49, "screened hybrid": 2.13, "r²SCAN+rVV10": 1.41, "rev-vdW-DF2": 1.02, "r²SCAN+rVV10 with spin–orbit coupling": 1.4}, "notes_on_the_results": {"caution": ["At the charge +1, r²SCAN+rVV10 has another shape or spin than HSE06, and rev-vdW-DF2 starts from that. In HSE06 the charge +1 is never the lowest (negative U)."]}}, {"transition": "(+1/0)", "from_the_vacuum_eV": {"HSE06": -6.99, "screened hybrid": -7.17, "r²SCAN+rVV10": -7.11, "rev-vdW-DF2": -6.95, "r²SCAN+rVV10 with spin–orbit coupling": -7.01}, "above_the_valence_band_eV": {"HSE06": 0.45, "screened hybrid": 0.85, "r²SCAN+rVV10": 0.0, "rev-vdW-DF2": -0.01, "r²SCAN+rVV10 with spin–orbit coupling": 0.1}, "below_the_conduction_band_eV": {"HSE06": 2.07, "screened hybrid": 2.73, "r²SCAN+rVV10": 1.95, "rev-vdW-DF2": 1.49, "r²SCAN+rVV10 with spin–orbit coupling": 1.85}, "notes_on_the_results": {"caution": ["At the charge +1, r²SCAN+rVV10 has another shape or spin than HSE06, and rev-vdW-DF2 starts from that. In HSE06 the charge +1 is never the lowest (negative U)."]}}, {"transition": "(0/-1)", "from_the_vacuum_eV": {"HSE06": -4.6, "screened hybrid": -4.54}, "above_the_valence_band_eV": {"HSE06": 2.85, "screened hybrid": 3.49}, "below_the_conduction_band_eV": {"HSE06": -0.32, "screened hybrid": 0.1}}, {"transition": "(+2/0)", "from_the_vacuum_eV": {"HSE06": -6.7, "screened hybrid": -6.87, "r²SCAN+rVV10": -6.84, "rev-vdW-DF2": -6.72, "r²SCAN+rVV10 with spin–orbit coupling": -6.78}, "above_the_valence_band_eV": {"HSE06": 0.74, "screened hybrid": 1.15, "r²SCAN+rVV10": 0.27, "rev-vdW-DF2": 0.23, "r²SCAN+rVV10 with spin–orbit coupling": 0.33}, "below_the_conduction_band_eV": {"HSE06": 1.78, "screened hybrid": 2.43, "r²SCAN+rVV10": 1.68, "rev-vdW-DF2": 1.26, "r²SCAN+rVV10 with spin–orbit coupling": 1.62}}], "agreement_of_the_methods": "HSE06, r²SCAN+rVV10 and rev-vdW-DF2 agree on the sign of the formation energy from the elements, and span 0.37 eV, or 19% of the largest. HSE06, screened hybrid, r²SCAN+rVV10 and rev-vdW-DF2 agree on its charge at mid-gap. From the vacuum, the 4 functionals' (+2/+1) levels span 0.16 eV, or 6% of HSE06's gap. From the vacuum, the 4 functionals' (+1/0) levels span 0.22 eV, or 9% of HSE06's gap. From the vacuum, the 2 functionals' (0/-1) levels span 0.06 eV, or 2% of HSE06's gap. From the vacuum, the 4 functionals' (+2/0) levels span 0.17 eV, or 7% of HSE06's gap.", "states": [{"charge": 2, "method": "HSE06", "net_spin_μB": 0, "structure": "One Sn lies 1.27 Å along the normal and 0.13 Å sideways from a site of Sn, with 3 S at 2.37 and 2.41 (×2) Å and 1 Pt at 2.57 Å. From it, that site's other neighbours are 2 S at 3.20 and 3.51 Å. One S lies 1.44 Å from the sheet's middle plane, with 1 Pt at 2.37 Å and 2 Sn at 2.43 and 2.66 Å. One Pt lies 1.23 Å from the sheet's middle plane, in a hollow, with 3 S at 2.34, 2.37 and 2.39 Å and 2 Sn at 2.57 and 2.95 Å. A site of S is empty, and around it Sn–Sn is 3.73 Å, against 3.66 Å in the perfect sheet. A site of S is empty, and around it Sn–Sn is 3.79, 3.86 and 4.10 Å, against 3.66 Å in the perfect sheet. The sheet bends by 0.3 Å across the cell.", "Bader_charges_e": ["Sn +1.59", "S -0.65", "Pt -0.06"], "one_electron_levels_in_the_gap_eV": {"HSE06": ["0.24: filled, 73% on S, 16% on Sn, 11% on Pt", "2.34: empty, 60% on S, 30% on Sn, 10% on Pt"], "r²SCAN+rVV10 with spin–orbit coupling": ["0.16 (×2): filled", "1.76 (×2): empty"]}, "charge_correction_eV": 2.44, "nearest_atoms": ["Sn 1.08 -1.10 -1.48", "S -1.16 0.74 1.21", "Pt 0.87 -0.49 1.01", "Sn 2.63 1.76 0.26", "S 2.68 -1.95 1.16", "S 3.12 0.00 -1.97", "S -0.69 -2.28 1.32", "S 0.98 -3.46 -1.89", "S -1.02 -0.10 -2.12", "Sn -0.94 2.19 -0.73", "Sn -2.51 -1.19 -0.04", "Sn -4.78 2.20 -0.36", "S -0.97 4.07 1.13", "S -4.34 -0.01 -1.36", "S 2.62 4.03 1.51", "S -4.38 -2.08 1.46", "S -6.28 1.09 1.36", "S -4.50 4.09 1.22", "S 1.10 3.03 -1.59", "Sn 2.82 -4.30 -0.18", "Sn -0.84 -4.37 -0.17", "S 4.68 0.84 1.47", "Sn 4.70 -1.13 -0.16", "S -2.87 3.16 -1.80"], "next_states_found": [{"higher_by_eV": {"HSE06": 0.0}, "net_spin_μB": 0, "structure": "One Sn lies 1.20 Å along the normal and 0.14 Å sideways from a site of Sn, with 4 S at 2.37, 2.39, 2.44 and 2.46 Å. From it, that site's other neighbours are 1 S at 3.43 Å. One S lies 0.99 Å from the sheet's middle plane, with 1 Pt at 2.34 Å and 2 Sn at 2.46 and 2.59 Å. One Sn lies 1.46 Å along the normal and 0.17 Å sideways from a site of Sn, with 3 S at 2.37 and 2.41 (×2) Å and 1 Pt at 2.59 Å. From it, that site's other neighbours are 2 S at 3.31 and 3.78 Å. One Pt lies 1.05 Å along the normal and 0.65 Å sideways from a site of Sn, with 3 S at 2.34 (×2) and 2.39 Å and 2 Sn at 2.59 and 2.93 Å. A site of S is empty. A site of S is empty, and around it Sn–Sn is 4.10 Å, against 3.66 Å in the perfect sheet. Of the host's atoms, these have drawn apart: S–Sn from 2.56 to 3.82 Å. The sheet bends by 0.3 Å across the cell."}]}, {"charge": 1, "method": "HSE06", "net_spin_μB": 1, "structure": "One Sn lies 1.23 Å along the normal and 0.13 Å sideways from a site of Sn, with 3 S at 2.37 and 2.42 (×2) Å and 1 Pt at 2.52 Å. From it, that site's other neighbours are 2 S at 3.31 and 3.33 Å. One Pt lies 0.25 Å inwards and 1.38 Å sideways from a site of S, with 2 S at 2.39 Å and 2 Sn at 2.52 and 2.78 Å. From it, that site's other neighbours are 1 Sn at 3.66 Å. Those two sites are 2.56 Å apart. The sheet bends by 0.3 Å across the cell.", "largest_moments_μB": ["Pt 0.49", "S 0.22"], "Bader_charges_e": ["Sn +1.60", "Pt -0.24"], "one_electron_levels_in_the_gap_eV": {"HSE06": ["0.17: up, filled, 75% on S, 14% on Pt, 11% on Sn", "0.56: up, filled, 57% on S, 28% on Pt, 14% on Sn", "0.29: down, filled, 72% on S, 16% on Sn, 12% on Pt", "1.95: down, empty, 48% on S, 37% on Pt, 16% on Sn"], "r²SCAN+rVV10 with spin–orbit coupling": ["0.15: filled", "0.19: filled", "0.24: filled", "0.93: empty"]}, "charge_correction_eV": 0.63, "nearest_atoms": ["Sn 0.03 -0.89 -1.43", "Pt 0.03 -0.24 1.01", "Sn 1.64 1.92 0.35", "S -1.77 -1.81 1.19", "S 2.11 0.09 -1.99", "S 1.77 -1.87 1.24", "S -0.05 -3.26 -1.83", "S -2.06 0.17 -2.06", "Sn -2.07 2.33 -0.54", "S -3.54 1.19 1.09", "S 1.64 4.19 1.58", "S 0.00 3.17 -1.47", "Sn -1.87 -4.10 -0.11", "S -1.99 4.18 1.26", "Sn 1.82 -4.10 -0.11", "Sn -3.71 -0.98 -0.24", "Sn 3.68 -0.99 -0.16", "S 3.74 0.97 1.49"], "next_states_found": [{"higher_by_eV": {"HSE06": 0.09}, "net_spin_μB": 1, "structure": "One S lies 1.45 Å from the sheet's middle plane, with 1 Pt at 2.39 Å and 2 Sn at 2.44 and 2.65 Å. One Sn lies 1.17 Å along the normal and 0.15 Å sideways from a site of Sn, with 3 S at 2.36 and 2.42 (×2) Å and 1 Pt at 2.54 Å. From it, that site's other neighbours are 2 S at 3.18 and 3.65 Å. One Pt lies 1.33 Å along the normal and 0.51 Å sideways from a site of Sn, with 3 S at 2.32, 2.39 and 2.48 Å and 2 Sn at 2.54 and 3.20 Å. A site of S is empty, and around it Sn–Sn is 3.73 Å, against 3.66 Å in the perfect sheet. A site of S is empty, and around it Sn–Sn is 3.80, 3.88 and 4.10 Å, against 3.66 Å in the perfect sheet. Of the host's atoms, these have drawn apart: S–Sn from 2.56 to 3.02 Å. The sheet bends by 0.2 Å across the cell."}, {"higher_by_eV": {"HSE06": 0.31}, "net_spin_μB": 1, "structure": "One Pt lies 0.08 Å inwards from a site of S, with 3 Sn at 2.64 Å."}]}, {"charge": 0, "method": "HSE06", "net_spin_μB": 0, "structure": "One Pt lies 0.06 Å outwards from a site of S, with 3 Sn at 2.60 Å.", "Bader_charges_e": ["Pt -0.65"], "one_electron_levels_in_the_gap_eV": {"HSE06": ["0.20: filled, 63% on S, 24% on Pt, 13% on Sn"], "r²SCAN+rVV10 with spin–orbit coupling": ["0.04 (×2): filled"]}, "nearest_atoms": ["Pt 0.00 0.00 1.46", "Sn 0.00 -2.09 -0.08", "Sn -1.81 1.04 -0.08", "Sn 1.81 1.04 -0.09", "S 1.81 3.15 1.42", "S 3.64 -0.01 1.42", "S -1.82 3.15 1.43", "S 1.82 -3.15 1.43", "S -1.83 -3.15 1.43", "S -3.65 -0.01 1.43", "S -1.86 -1.07 -1.53", "S 1.85 -1.07 -1.54", "S 0.00 2.14 -1.54"], "next_states_found": [{"higher_by_eV": {"HSE06": 0.1}, "net_spin_μB": 0, "structure": "One Sn lies 1.29 Å along the normal and 0.10 Å sideways from a site of Sn, with 3 S at 2.40 Å and 1 Pt at 2.52 Å. From it, that site's other neighbours are 2 S at 3.24 Å. One Pt lies 0.42 Å inwards and 1.07 Å sideways from a site of S, with 2 S at 2.50 Å and 3 Sn at 2.52 and 2.71 (×2) Å. Those two sites are 2.56 Å apart. The sheet bends by 0.3 Å across the cell."}]}, {"charge": -1, "method": "HSE06", "net_spin_μB": 1, "structure": "One Sn lies 1.24 Å along the normal and 0.08 Å sideways from a site of Sn, with 3 S at 2.41 (×2) and 2.42 Å and 1 Pt at 2.53 Å. From it, that site's other neighbours are 2 S at 3.17 Å. One Pt lies 0.40 Å inwards and 1.00 Å sideways from a site of S, with 2 S at 2.42 and 2.53 Å and 3 Sn at 2.53 and 2.69 (×2) Å. Those two sites are 2.57 Å apart. The sheet bends by 0.2 Å across the cell.", "largest_moments_μB": ["Sn 0.21", "S 0.11", "S 0.10", "S 0.09", "S 0.08", "S 0.07", "S 0.06"], "Bader_charges_e": ["Sn +1.61", "Pt -0.44"], "one_electron_levels_in_the_gap_eV": {"HSE06": ["0.40 (×2): up, filled, 72% on S, 15% on Sn, 14% on Pt", "2.05: up, filled, 66% on S, 32% on Sn", "0.12: down, filled, 89% on S, 8% on Sn", "0.41: down, filled, 74% on S, 14% on Pt, 13% on Sn", "0.44: down, filled, 71% on S, 16% on Sn, 13% on Pt"]}, "charge_correction_eV": 0.56, "nearest_atoms": ["Sn -0.01 -0.52 -1.44", "Pt 0.01 0.52 0.87", "S 1.67 -1.22 1.15", "S -1.70 -1.33 1.13", "Sn -1.70 2.43 0.09", "S -0.07 -2.87 -1.91", "Sn 1.71 2.43 0.02", "S -2.09 0.54 -2.04", "S 2.06 0.55 -2.06", "S 1.82 4.59 1.48", "Sn -1.81 -3.67 -0.12", "S -1.80 4.60 1.51", "Sn 1.84 -3.70 -0.10", "S 0.00 3.66 -1.48", "Sn 3.66 -0.56 -0.23", "Sn -3.66 -0.55 -0.22", "S 3.74 1.48 1.32", "S -3.75 1.44 1.37"]}], "lowest_neutral_shapes_of_the_search": [{"method": "r²SCAN+rVV10, roughly, in the small cell", "above_the_lowest_eV": 0.0, "net_spin_μB": 0, "structure": "One Pt lies on a site of S, with 3 Sn at 2.59 Å."}, {"method": "r²SCAN+rVV10, roughly, in the small cell", "above_the_lowest_eV": 0.21, "net_spin_μB": 0, "structure": "One Sn lies 1.24 Å along the normal and 0.09 Å sideways from a site of Sn, with 3 S at 2.42 Å and 1 Pt at 2.52 Å. From it, that site's other neighbours are 2 S at 3.22 Å. One Pt lies 0.42 Å inwards and 1.01 Å sideways from a site of S, with 3 Sn at 2.52 and 2.70 (×2) Å and 2 S at 2.54 Å. Those two sites are 2.58 Å apart."}], "run_times": ["r²SCAN+rVV10 single point in our DFT code (36 atoms): 12 s on 4 vCPUs (AMD EPYC).", "r²SCAN+rVV10 rough relaxations of the search, up to eight in turn, in our DFT code, 16 runs (36 atoms): 19 to 658 s each on 4 vCPUs (AMD EPYC 9755).", "relaxations with a learned potential, and not DFT (36 atoms): 7 s on one shared H100.", "relaxations with the learned potential PET-MAD, and not DFT (36 atoms): 85 s on 16 vCPUs (AMD EPYC).", "r²SCAN+rVV10 single point in our DFT code, 5 runs (108 atoms): 35 to 164 s each on 16 vCPUs (AMD EPYC, AMD EPYC 9755, Intel Xeon 6975P-C).", "r²SCAN+rVV10 relaxation in our DFT code, 12 runs (108 atoms): 141 to 491 s each on 16 vCPUs (AMD EPYC 9755, Intel Xeon 6975P-C).", "HSE06 single point in our DFT code (108 atoms): 14 s on one H100.", "HSE06 relaxation in our DFT code, 11 runs (108 atoms): 12 to 24 s each on one H100.", "HSE06 search for a lower electronic state in our DFT code, 6 runs (108 atoms): 27 to 41 s each on one H100.", "r²SCAN+rVV10 search for a lower electronic state in our DFT code, 4 runs (108 atoms): 340 to 387 s each on 16 vCPUs (AMD EPYC 9755, Intel Xeon 6975P-C).", "screened hybrid single point in our DFT code (108 atoms): 28 s on one H200.", "screened hybrid single point with a search for a lower electronic state in our DFT code, 4 runs (108 atoms): 57 to 130 s each on one H100.", "rev-vdW-DF2 single point in our DFT code (108 atoms): 23 s on 16 vCPUs (AMD EPYC).", "rev-vdW-DF2 relaxation with a search for a lower electronic state in our DFT code, 4 runs (108 atoms): 89 to 383 s each on 16 vCPUs (AMD EPYC 9755, Intel Xeon 6975P-C, Intel Xeon Platinum 8375C).", "r²SCAN+rVV10 spin–orbit single point in our DFT code (108 atoms): 14 s on one H200.", "r²SCAN+rVV10 spin–orbit single point with a search for a lower electronic state in our DFT code, 3 runs (108 atoms): 19 to 34 s each on one H100."]}